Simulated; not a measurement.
{"formula": "CaUMo4O16", "space_group": "P2/c", "property": "effective masses", "method": {"name": "r²SCAN without spin–orbit coupling or phonons, as the bare bands' conductivity masses, averaged over each edge's carriers at 300 K", "program": "The DFT code and BoltzTraP2 26.3.1"}, "notes": ["A carrier's mass is the harmonic mean over directions.", "The distance to the next band is the least at one k-point, among the states within 0.1 eV of the edge.", "A density-of-states mass gives the effective density of states at 300 K, and can lie under the conductivity mass where a band isn't parabolic.", "Values are capped at 50 mₑ. A heavier mass is only rough, and the interpolation's noise can make it far too light.", "The calculated cell is nearly 2 copies of a smaller one. That folds the bands, so the next band can be the same one, brought from another wavevector.", "In reality an actinide's 5f bands are much changed by spin–orbit coupling and by correlation, which are left out, so the figures for any edge that is made of them are only a rough guide.", "The remaining notes are on the crystal's structure and ground state.", "Where empty 5f levels set the gap, that in r²SCAN can be far narrower than a hybrid functional's, and we haven't tested it against measurement.", "With spin–orbit coupling a gap in r²SCAN is usually too narrow, so it needn't be nearer the real one than the gap without."], "caution": "Some of these results are doubtful; see the notes after them.", "values": {"electron_mass_mₑ": "over 50", "electron_masses_by_direction_mₑ": {"along b": "over 50", "at 3° from a": "over 50", "at 3° from the normal to the ab plane": "over 50"}, "electron_density_of_states_mass_mₑ": 43, "effective_density_of_conduction_states_at_300_K_per_cm3": 7.1e+21, "distance_to_the_next_conduction_band_eV": 0.0, "hole_mass_mₑ": 2.4, "hole_masses_by_direction_mₑ": {"along a": 0.93, "normal to the ab plane": 7.0, "along b": 21}, "hole_density_of_states_mass_mₑ": 3.8, "effective_density_of_valence_states_at_300_K_per_cm3": 1.8e+20, "distance_to_the_next_valence_band_eV": 0.0}, "structure": {"cell": {"a": 8.24, "b": 6.687, "c": 14.043, "beta": 125.47}, "sites": [["Ca", "2e", 0, 0.2005, 0.25], ["U", "2f", 0.5, 0.2015, 0.25], ["Mo", "4g", 0.1998, 0.3297, 0.9036], ["Mo", "4g", 0.2972, 0.3302, 0.5927], ["O", "2e", 0, 0.5655, 0.25], ["O", "2f", 0.5, 0.5603, 0.25], ["O", "4g", 0.0949, 0.3443, 0.5979], ["O", "4g", 0.136, 0.0816, 0.8754], ["O", "4g", 0.1866, 0.3515, 0.4376], ["O", "4g", 0.2836, 0.2007, 0.2523], ["O", "4g", 0.3132, 0.3507, 0.0661], ["O", "4g", 0.371, 0.0783, 0.6277], ["O", "4g", 0.4065, 0.3477, 0.9026]], "relaxed_in": "r²SCAN", "starting_structure": "a measured one from the Crystallography Open Database"}, "ground_state": {"method": "r²SCAN", "program": "dft", "energy_above_hull_meV_per_atom": 0, "magnetic_order": "none"}, "notes_on_the_results": {"notes": ["Electrons: 210 mₑ along b, 570 at 3° from a and 670 at 3° from the normal to the ab plane, with a harmonic mean of 370. Their density-of-states mass, with all bands and valleys, is 43.0 mₑ. At the edge's own wavevector, the next band lies 0.01 eV higher. Among the states within 0.1 eV of the edge, that vertical distance falls to zero.", "The remaining notes are on the crystal's structure and ground state.", "The ground state's band edges weren't searched for again with spin–orbit coupling, so its gap with that may be too wide."], "on_the_method": {"known_error": "We have no test on bands as narrow as its electrons', whose masses depend strongly on the functional, and whose real carriers often hop as small polarons."}}, "run_times": {"this_property": ["r²SCAN single point with band energies, 6 runs (44 atoms, 18 k-points): from 12 s (bands at 1 k-point) to 1.8 min (bands at 320 k-points) on 16 vCPUs (AMD EPYC), summing to 6.0 min.", "BoltzTraP2, band interpolation and Boltzmann transport (44 atoms, 16 bands, 465 irreducible k-points): 5 s on 4 vCPUs (Intel Xeon).", "Together these used 96 vCPU-minutes."]}}